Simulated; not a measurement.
{"formula": "Ce2Fe17C3", "space_group": "R-3m", "property": "electric field gradients and quadrupole couplings", "method": {"name": "r²SCAN", "program": "dft", "known_error": "In our tests on 74 crystals, none a known magnet or with a U, 83 quadrupole couplings lay typically 10% from the measured ones, but small ones can be far off, and in four salts with nearly degenerate d orbitals Fe's Mössbauer splittings were mostly 1.6 to 3 times too large."}, "notes": ["The gradients are for atoms at rest. Vzz is the tensor's principal value of largest size. A site's number counts its element's sites in the structure's order.", "Spin–orbit coupling is left out, which can move the gradients at and beside Ce. In our tests it moved some heavy elements' by next to nothing, and Bi's in Bi₂Se₃ by over half.", "The gradients are those of the magnetic state, whose order, uneven filling of the orbitals or slight distortion can give a site a gradient or an asymmetry that the structure's symmetry forbids. Where it makes a site's atoms differ, the largest is given.", "The remaining notes are on the crystal's structure and ground state.", "r²SCAN leaves the 4f electron of trivalent Ce at the Fermi level, which can make an insulator a metal. A partly filled 4f shell has several states in r²SCAN, and a calculation can end in one that is up to 0.1 eV per atom above the lowest. r²SCAN puts the magnetic metals Cr, Fe and Co too low in energy beside many of their compounds, so one that has been made can seem unstable, most of all where that element is among its competing phases.", "r²SCAN can give a metal moments that are too large, or that the real one lacks, and can choose the wrong order."], "caution": "Some of these results are doubtful; see the notes after them.", "values": {"sites": {"Ce": {"Vzz_1e21_V_per_m2": null}, "Fe1": {"Vzz_1e21_V_per_m2": 0.64, "asymmetry": 0.0}, "Fe2": {"Vzz_1e21_V_per_m2": 5.36, "asymmetry": 0.18}, "Fe3": {"Vzz_1e21_V_per_m2": 2.16, "asymmetry": 0.72}, "Fe4": {"Vzz_1e21_V_per_m2": 5.54, "asymmetry": 0.02}, "C": {"Vzz_1e21_V_per_m2": 0.21, "asymmetry": 0.27, "Vzz_axis": "at 90° to its shortest bond (to Fe)"}}}, "structure": {"cell": {"a": 8.771, "c": 12.588}, "sites": [["Ce", "6c", 0, 0, 0.3438], ["Fe", "6c", 0, 0, 0.0957], ["Fe", "9d", 0.5, 0, 0.5], ["Fe", "18f", 0.2823, 0, 0], ["Fe", "18h", 0.162, 0.838, 0.1793], ["C", "9e", 0.5, 0, 0]], "relaxed_in": "r²SCAN", "starting_structure": "a calculated one from the Materials Project"}, "ground_state": {"method": "r²SCAN", "program": "dft", "energy_above_hull_meV_per_atom": 60, "magnetic_order": "ferrimagnetic"}, "notes_on_the_results": {"notes": ["In 10²¹ V/m², Vzz comes out as +16.7 (asymmetry 0.00) at Ce. That isn't given as a value, since the f shell may be partly filled, and this calculation can't be relied on for which of its orbitals are filled.", "By Löwdin's projections, C's p orbital along the axis of Vzz holds 1.16 electrons, and the two across it 1.18 each on average. These counts move charge from anions to cations, so they compare only between sites with like neighbours, and to about 0.03 electron. In our tests an imbalance of under 0.2 electron followed the gradient poorly.", "At Fe1, Fe2, Fe3 and Fe4, a coarser mesh of k-points may change the gradient by up to a quarter, or by 0.04 × 10²¹ V/m² where it is small."]}, "run_times": {"this_property": ["r²SCAN single point with electric field gradients, 2 runs (22 atoms, spin-polarised): 81 s (400 k-points) and 2.4 min (864 k-points) on 16 vCPUs (AMD EPYC).", "r²SCAN single point (22 atoms, 400 k-points, spin-polarised): 81 s on 16 vCPUs (AMD EPYC).", "Together these used 82 vCPU-minutes."]}}